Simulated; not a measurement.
{"formula": "Ca2MgAu3Ga4", "space_group": "P-4m2", "property": "Bader charges", "method": {"name": "r²SCAN, with Bader's analysis of the density", "program": "our DFT code", "known_error": "In our tests on over 100 crystals, our DFT code's and VASP's mean charges of an element differed by 0.01 e in the median, and by about 0.3 e at most, in perchlorates, where our DFT code's match a calculation with all the electrons."}, "notes": ["Sites are numbered by element in the order of the structure's list, and are given only where an element's atoms differ by 0.05 e or more.", "A Bader charge is not an oxidation state: in a salt it's usually smaller, and in an alloy it also counts how the atoms share the space.", "Our own script averages the atoms' charges, and gives any maximum of the density on a bond between two like atoms of a non-metal or metalloid to those atoms.", "Electrons between the atoms, as in an electride, count as an atom's unless the density has a maximum there.", "The values leave out spin–orbit coupling."], "structure": {"cell": {"a": 4.199, "c": 11.558}, "sites": [["Ca", "2g", 0, 0.5, 0.2561], ["Mg", "1a", 0, 0, 0], ["Au", "1b", 0.5, 0.5, 0], ["Au", "2g", 0, 0.5, 0.6358], ["Ga", "1c", 0.5, 0.5, 0.5], ["Ga", "1d", 0, 0, 0.5], ["Ga", "2g", 0, 0.5, 0.8535]], "relaxed_in": "r²SCAN", "starting_structure": "a calculated one from the Alexandria database"}, "values": {"mean_charges_e": {"Ca": 1.43, "Mg": 1.52, "Au": -1.36, "Ga": -0.07}, "charges_of_unlike_sites_e": {"Au1": -1.45, "Au2": -1.32, "Ga1": 0.38, "Ga2": 0.38, "Ga3": -0.52}, "mean_basin_volumes_Å3": {"Ca": 14.4, "Mg": 6.8, "Au": 29.1, "Ga": 20.2}}, "ground_state": {"method": "r²SCAN", "program": "our DFT code", "energy_above_hull_meV_per_atom": 66, "magnetic_order": "none"}, "run_times": {"this_property": ["Our DFT code, r²SCAN single point with Bader charges (10 atoms, 432 k-points): 39 s on 4 vCPUs (AMD EPYC)."]}}